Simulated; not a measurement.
{"formula": "K2CeSbSe4", "space_group": "P2/m", "property": "magnetic ground state among collinear orders", "method": {"name": "r²SCAN+rVV10", "program": "dft", "known_error": "On compounds of Ce, Yb and the actinides in our tests, it told rightly whether a magnet has a net moment or is an antiferromagnet in 29 of 41, and gave moments to 30 of 43 that have no magnetic order. Its competing phases and elements may have used any of our builds. Put on one zero, their energies agreed within 0.13 meV per atom in nine of ten, but about one magnetic run in fifty ended in another state."}, "notes": ["The moments are spins alone, and a site's is that within a sphere whose radius is about 0.4 of its atom's shortest bond.", "The values with spin–orbit coupling rest on a further run, with no atom moved and the spins started along c. All the others leave it out. A small change in Ce's spin doesn't show that the coupling matters little.", "r²SCAN leaves the 4f electron of trivalent Ce at the Fermi level, which can make an insulator a metal. A partly filled 4f shell has several states in r²SCAN, and a calculation can end in one that is up to 0.1 eV per atom above the lowest.", "Beside the open 4f shell of trivalent Ce, Eu or Yb, the gap in r²SCAN+rVV10 usually opens at the 4f levels, and was 4 to 8 times too narrow in our tests on five oxides.", "The moment on Ce is the spin alone, without the orbital moment, which opposes the spin and is usually larger."], "caution": "Some of these results are doubtful; see the notes after them.", "values": {"magnetic_order": "antiferromagnetic", "kind_of_order_is_decided_in_this_method": false, "net_moment_μB_per_formula_unit": 0.0, "site_moments_μB": {"Ce": [1.01, -1.01]}, "with_spin_orbit": {"sizes_of_spin_moments_μB": {"Ce": 1.0}}, "without_it_on_the_same_k_points": {"sizes_of_spin_moments_μB": {"Ce": 1.01}}, "list_of_orders": [{"order": "the ground state's order (spins opposed in all of the Ce–Ce pairs at 4.28 Å, all at 7.44 Å and none at 7.94 Å)", "energy_meV_per_magnetic_atom": -1.4}, {"order": "spins opposed in all of the Ce–Ce pairs at 4.28 Å, all at 7.44 Å and all at 7.94 Å", "energy_meV_per_magnetic_atom": -1.4}, {"order": "spins opposed in none of the Ce–Ce pairs at 4.28 Å, all at 7.44 Å and none at 7.94 Å", "energy_meV_per_magnetic_atom": -1.1}, {"order": "spins opposed in none of the Ce–Ce pairs at 4.28 Å, all at 7.44 Å and all at 7.94 Å", "energy_meV_per_magnetic_atom": -1.0}, {"order": "parallel spins", "energy_meV_per_magnetic_atom": 0}]}, "structure": {"cell": {"a": 7.435, "b": 4.278, "c": 7.938, "beta": 108.02}, "sites": [["K", "1a", 0, 0, 0], ["K", "1e", 0.5, 0.5, 0], ["Ce", "1f", 0, 0.5, 0.5], ["Sb", "1g", 0.5, 0, 0.5], ["Se", "2m", 0.2448, 0, 0.7129], ["Se", "2n", 0.2694, 0.5, 0.2895]], "relaxed_in": "r²SCAN+rVV10", "starting_structure": "a calculated one from the Alexandria database"}, "ground_state": {"method": "r²SCAN+rVV10", "program": "dft", "energy_above_hull_meV_per_atom": 17}, "notes_on_the_results": {"notes": ["A run with spin–orbit coupling can settle in several states, so it was started both afresh and from the saved density of a run without the coupling. The start from the density gives the values with the coupling, since it ended 58 meV per Ce atom below the fresh start, which had a gap of 0.39 eV. These starts can't rule out a still lower state. Each run that read the density was on the DFT code, and its time includes a repeat of the run that saved it.", "By their coarse meshes of k-points, the list's energies can be several meV off.", "The magnetic order is undecided, since the lowest states are too close to rank with confidence. One of them has a net moment of 1.0 μB per formula unit, and the values are for another. Spins are opposed in all of the Ce–Ce pairs at 4.28 Å. The spins form alternating (110) layers, 3.7 Å apart.", "This is the lowest state found from 13 collinear starts. The list's distances and energies, per Ce, are from rougher runs with fewer k-points, on the structure relaxed from parallel spins. With the full k-points, and relaxed only where that promised a gain, this state lies 0.4 meV per Ce below parallel spins. Relaxing this order promised next to no gain, so its structure is the one to which the parallel start relaxed. The list leaves out further states, from −0.9 up."]}}